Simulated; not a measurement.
{"formula": "Y6BiP2Te3", "space_group": "C2/m", "property": "Bader charges", "method": {"name": "r²SCAN+rVV10, with Bader's analysis of the density", "program": "our DFT code", "known_error": "In our tests on over 100 crystals, our DFT code's and VASP's mean charges of an element differed by 0.01 e in the median, and by about 0.3 e at most, in perchlorates, where our DFT code's match a calculation with all the electrons."}, "notes": ["A Bader charge is not an oxidation state: in a salt it's usually smaller, and in an alloy it also counts how the atoms share the space.", "Our own script averages the atoms' charges, and gives any maximum of the density on a bond between two like atoms of a non-metal or metalloid to those atoms.", "Electrons between the atoms, as in an electride, count as an atom's unless the density has a maximum there.", "The values leave out spin–orbit coupling."], "values": {"mean_charges_e": {"Y": 1.72, "Bi": -1.71, "P": -2.15, "Te": -1.44}, "mean_basin_volumes_Å3": {"Y": 16.5, "Bi": 40.7, "P": 32.5, "Te": 40.6}}, "structure": {"cell": {"a": 18.654, "b": 4.198, "c": 8.602, "beta": 104.25}, "sites": [["Y", "4i", 0.1715, 0, 0.1222], ["Y", "4i", 0.1771, 0, 0.5646], ["Y", "4i", 0.4829, 0, 0.741], ["Bi", "2a", 0, 0, 0], ["P", "4i", 0.3304, 0, 0.6612], ["Te", "2c", 0, 0, 0.5], ["Te", "4i", 0.339, 0, 0.1658]], "relaxed_in": "r²SCAN+rVV10", "starting_structure": "a calculated one from the Alexandria database"}, "ground_state": {"method": "r²SCAN+rVV10", "program": "our DFT code", "energy_above_hull_meV_per_atom": 26, "magnetic_order": "none"}, "run_times": {"this_property": ["Our DFT code, r²SCAN+rVV10 single point with Bader charges (12 atoms, 288 k-points): 19 s on 16 vCPUs (AMD EPYC)."]}}